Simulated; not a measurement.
{"formula": "Ba3CaP2Cl2", "space_group": "Cm", "property": "Bader charges", "method": {"name": "r²SCAN+rVV10, with Bader's analysis of the density", "program": "our DFT code", "known_error": "In our tests on over 100 crystals, our DFT code's and VASP's mean charges of an element differed by 0.01 e in the median, and by about 0.3 e at most, in perchlorates, where our DFT code's match a calculation with all the electrons."}, "notes": ["A Bader charge is not an oxidation state: in a salt it's usually smaller, and in an alloy it also counts how the atoms share the space.", "Our own script averages the atoms' charges, and gives any maximum of the density on a bond between two like atoms of a non-metal or metalloid to those atoms.", "The remaining notes are on the crystal's structure and ground state.", "The gap in r²SCAN+rVV10 is typically 20 to 30% too narrow, by our tests."], "values": {"mean_charges_e": {"Ba": 1.37, "Ca": 1.49, "P": -1.92, "Cl": -0.88}, "mean_basin_volumes_Å3": {"Ba": 29.0, "Ca": 15.9, "P": 41.8, "Cl": 36.0}}, "structure": {"cell": {"a": 14.813, "b": 4.525, "c": 7.845, "beta": 100.26}, "sites": [["Ba", "2a", 0, 0, 0], ["Ba", "2a", 0.2362, 0, 0.7437], ["Ba", "2a", 0.5067, 0, 0.4953], ["Ca", "2a", 0.7155, 0, 0.233], ["P", "2a", 0.1254, 0, 0.3619], ["P", "2a", 0.6191, 0, 0.8784], ["Cl", "2a", 0.3574, 0, 0.1351], ["Cl", "2a", 0.8637, 0, 0.5932]], "relaxed_in": "r²SCAN+rVV10", "starting_structure": "a calculated one, made by putting other elements into a structure from the Materials Project or the Crystallography Open Database and relaxing it with the learned potential PET-OMat"}, "ground_state": {"method": "r²SCAN+rVV10", "program": "our DFT code", "energy_above_hull_meV_per_atom": 31, "magnetic_order": "none"}, "run_times": {"this_property": ["Our DFT code, r²SCAN+rVV10 single point with Bader charges (8 atoms, 160 k-points): 47 s on 4 vCPUs (Intel Xeon)."]}}